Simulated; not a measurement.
{"material": "Au(001) on AlN(11−20) (wurtzite structure)", "family": "metal films on covalent crystals", "design": {"metal": "Au(001)", "substrate": "AlN(11-20)"}, "interface": "Au(001) on AlN(11−20) (wurtzite structure)", "metal_structure": "fcc", "model": "A clean film on a clean face, at 0 K. It is strained to a common cell with at least six of its atoms to a layer, and never to a smaller one or a multiple of that, even where the two lattices match, so it usually meets the face at many different sites. The work of adhesion is the work to part them, or twice the metal's surface energy if that is less. The contact angle follows from it by the Young–Dupré equation.", "method": "r²SCAN+rVV10 with PAW at 450 eV, in the DFT code. The learned potential PET-MAD searched for the face's reconstruction and the film's placing, and DFT relaxed the lowest that it found, with the ceramic's lower half held and the film's outer layers rigid. There is no dipole correction. Each material's crystal and surface energy, and an insulator's band edges, were calculated once beforehand, and aren't among this design's timed runs.", "check_against_measurements": {"summary": "This method failed its check. The work of adhesion was compared with published wetting, mostly read at second hand. Nearly all is of liquid drops, whose works were divided by 0.78, the median ratio of the liquids' measured tensions to the calculated surface energies. On 27 pairs, changes were 0.65 J/m² off, where 0.45 was allowed and predicting none gives 0.61, and the values were 0.7 J/m² too high on average, perhaps because the measured faces were oxidised. Changes of metal on one crystal were 0.44 off, against 0.70, and changes of crystal 0.92, against 0.36. The angle was not scored, and the height and the barrier are unchecked. Only six of the listed crystals were compared, and no film of Sb, Bi or a compound.", "properties": {}}, "work_of_adhesion_J_per_m2": 1.45, "work_to_part_J_per_m2": 1.45, "work_to_part_before_sides_relax_J_per_m2": 2.04, "work_to_part_by_PET_MAD_J_per_m2": 0.94, "given_back_as_sides_relax_J_per_m2": {"film": 0.27, "ceramic": 0.32}, "contact_angle_degrees": 88, "metal_surface_energy_J_per_m2": 1.39, "ceramic_surface_energy_mean_of_both_faces_J_per_m2": 2.71, "first_layer_above_highest_ceramic_atom_angstrom": 2.08, "first_layer_to_nearest_ceramic_atom": {"Au–Al": {"least_angstrom": 2.52, "mean_angstrom": 2.73, "film_atoms": 13, "film_atoms_near_the_least": 10, "near_means_within_angstrom": 0.35}, "Au–N": {"least_angstrom": 2.2, "mean_angstrom": 2.68, "film_atoms": 13, "film_atoms_near_the_least": 7, "near_means_within_angstrom": 0.35}}, "in_the_top_angstrom_of_a_cell_of_the_bare_face": "2 N and 2 Al", "area_angstrom2": 106.9, "film_principal_strains": [0.0282, -0.0486], "angle_as_laid_between_film_shortest_in_plane_bond_and_face_shortest_repeat_degrees": 35.8, "k_mesh": [3, 3, 1], "electron_barrier_with_HSE06_edges_eV": 3.23, "ceramic_HSE06_gap_on_its_mesh_eV": 5.63, "barrier_range_over_the_middle_atoms_eV": 0.14, "barrier_definition": "The bulk's HSE06 conduction edge, lined up on the electrostatic potential at the slab's middle atoms, less the slab's r²SCAN+rVV10 Fermi level. The range is the span of those atoms' line-ups. That span is between single sites of a thin, relaxed slab, and isn't the mean's error. In 173 test designs the innermost atoms alone moved the mean by at most about 0.25 eV.", "bulk_HSE06_and_r2SCAN_edges_seconds_on_16_CPUs": 20, "structure_relaxed_by_PET_MAD": {"cell_angstrom": [[0.0, 9.945, 0.0], [-10.749, 0.0, 0.0], [0.0, 0.0, 27.314]], "elements": ["Al", "Al", "Al", "Al", "Al", "Al", "Al", "Al", "N", "N", "N", "N", "N", "N", "N", "N", "Al", "Al", "Al", "Al", "N", "N", "N", "N", "Al", "Al", "Al", "Al", "N", "N", "N", "N", "Al", "Al", "Al", "Al", "N", "N", "N", "N", "Al", "Al", "Al", "Al", "N", "N", "N", "N", "Al", "Al", "Al", "Al", "Al", "Al", "Al", "Al", "N", "N", "N", "N", "N", "N", "N", "N", "Al", "Al", "Al", "Al", "Al", "Al", "Al", "Al", "N", "N", "N", "N", "N", "N", "N", "N", "Al", "Al", "Al", "Al", "N", "N", "N", "N", "Al", "Al", "Al", "Al", "N", "N", "N", "N", "Au", "Au", "Au", "Au", "Au", "Au", "Au", "Au", "Au", "Au", "Au", "Au", "Au", "Au", "Au", "Au", "Au", "Au", "Au", "Au", "Au", "Au", "Au", "Au", "Au", "Au", "Au", "Au", "Au", "Au", "Au", "Au", "Au", "Au", "Au", "Au", "Au", "Au", "Au", "Au", "Au", "Au", "Au", "Au", "Au", "Au", "Au", "Au", "Au", "Au", "Au", "Au"], "positions_angstrom": [[-0.736, 9.861, 5.665], [-6.111, 9.861, 5.665], [-0.736, 4.888, 5.665], [-6.111, 4.888, 5.665], [-4.64, 2.401, 5.665], [-10.015, 2.401, 5.665], [-4.64, 7.374, 5.665], [-10.015, 7.374, 5.665], [-0.895, 3.124, 5.5], [-6.269, 3.124, 5.5], [-0.895, 8.097, 5.5], [-6.269, 8.097, 5.5], [-4.481, 0.638, 5.5], [-9.856, 0.638, 5.5], [-4.481, 5.61, 5.5], [-9.856, 5.61, 5.5], [-3.575, 0.017, 6.987], [-8.949, 0.017, 6.987], [-3.575, 4.99, 6.987], [-8.949, 4.99, 6.987], [-3.582, 3.092, 7.018], [-8.956, 3.092, 7.018], [-3.582, 8.065, 7.018], [-8.956, 8.065, 7.018], [-1.8, 2.504, 6.987], [-7.175, 2.504, 6.987], [-1.8, 7.476, 6.987], [-7.175, 7.476, 6.987], [-1.794, 0.606, 7.019], [-7.168, 0.606, 7.019], [-1.794, 5.578, 7.019], [-7.168, 5.578, 7.019], [-0.896, 0.004, 8.59], [-6.27, 0.004, 8.59], [-0.896, 4.976, 8.59], [-6.27, 4.976, 8.59], [-0.896, 3.078, 8.59], [-6.27, 3.078, 8.59], [-0.896, 8.051, 8.59], [-6.27, 8.051, 8.59], [-4.479, 2.49, 8.59], [-9.853, 2.49, 8.59], [-4.479, 7.462, 8.59], [-9.853, 7.462, 8.59], [-4.479, 0.592, 8.59], [-9.853, 0.592, 8.59], [-4.479, 5.565, 8.59], [-9.853, 5.565, 8.59], [-3.573, 0.004, 10.125], [-8.968, -0.004, 10.145], [-3.565, 4.98, 10.126], [-8.968, 4.977, 10.149], [-1.783, 2.492, 10.145], [-7.182, 2.488, 10.132], [-1.779, 7.463, 10.137], [-7.177, 7.46, 10.121], [-3.574, 3.082, 10.131], [-8.971, 3.079, 10.149], [-3.573, 8.054, 10.135], [-8.969, 8.041, 10.156], [-1.78, 0.592, 10.156], [-7.178, 0.59, 10.137], [-1.771, 5.566, 10.143], [-7.178, 5.564, 10.127], [-0.886, 0.011, 11.739], [-6.271, -0.0, 11.682], [-0.889, 4.981, 11.737], [-6.263, 4.963, 11.659], [-4.498, 2.493, 11.667], [-9.856, 2.479, 11.717], [-4.491, 7.455, 11.676], [-9.853, 7.456, 11.749], [-0.887, 3.092, 11.725], [-6.271, 3.083, 11.688], [-0.88, 8.067, 11.716], [-6.252, 8.065, 11.674], [-4.509, 0.612, 11.668], [-9.854, 0.595, 11.722], [-4.502, 5.576, 11.66], [-9.837, 5.556, 11.759], [-3.558, 9.951, 13.123], [-8.915, 9.942, 13.233], [-3.595, 4.955, 13.17], [-8.887, 4.912, 13.255], [-3.631, 3.103, 13.195], [-8.88, 3.049, 13.214], [-3.57, 8.134, 13.147], [-8.902, 8.112, 13.209], [-1.871, 2.51, 13.205], [-7.125, 2.446, 13.225], [-1.878, 7.416, 13.137], [-7.214, 7.44, 13.112], [-1.867, 0.673, 13.182], [-7.153, 0.601, 13.216], [-1.888, 5.603, 13.161], [-7.155, 5.607, 13.165], [-9.791, 15.327, 15.602], [-10.549, 9.314, 15.493], [-12.038, 7.016, 15.6], [-11.675, 13.288, 15.498], [-13.057, 10.709, 15.444], [-14.828, 8.027, 15.321], [-16.371, 5.698, 14.817], [-13.949, 14.823, 15.784], [-15.644, 12.378, 14.973], [-17.01, 9.851, 15.123], [-8.182, 7.678, 15.536], [-18.093, 13.67, 15.664], [-9.45, 11.773, 15.083], [-7.62, 5.876, 17.62], [-8.473, 9.792, 17.528], [-10.104, 7.429, 17.712], [-9.264, 13.45, 17.686], [-10.935, 11.242, 17.564], [-12.621, 8.937, 17.636], [-14.394, 6.74, 17.725], [-11.823, 15.034, 17.747], [-13.52, 12.639, 17.613], [-15.066, 10.336, 17.358], [-16.831, 8.209, 17.421], [-15.974, 14.269, 17.612], [-17.384, 11.834, 17.525], [-9.705, 15.446, 19.764], [-10.532, 9.325, 19.764], [-12.186, 7.03, 19.764], [-11.359, 13.15, 19.764], [-13.012, 10.855, 19.764], [-14.666, 8.56, 19.764], [-16.32, 6.265, 19.764], [-13.839, 14.68, 19.764], [-15.493, 12.385, 19.764], [-17.147, 10.09, 19.764], [-8.052, 7.795, 19.764], [-17.974, 13.915, 19.764], [-8.878, 11.62, 19.764], [-7.638, 5.883, 21.814], [-8.465, 9.708, 21.814], [-10.118, 7.413, 21.814], [-9.292, 13.533, 21.814], [-10.945, 11.238, 21.814], [-12.599, 8.943, 21.814], [-14.253, 6.648, 21.814], [-11.772, 15.063, 21.814], [-13.426, 12.768, 21.814], [-15.08, 10.473, 21.814], [-16.733, 8.178, 21.814], [-15.906, 14.298, 21.814], [-17.56, 12.003, 21.814]]}, "structure_relaxed_by_DFT": {"cell_angstrom": [[0.0, 9.945, 0.0], [-10.749, 0.0, 0.0], [0.0, 0.0, 27.314]], "elements": ["Al", "Al", "Al", "Al", "Al", "Al", "Al", "Al", "N", "N", "N", "N", "N", "N", "N", "N", "Al", "Al", "Al", "Al", "N", "N", "N", "N", "Al", "Al", "Al", "Al", "N", "N", "N", "N", "Al", "Al", "Al", "Al", "N", "N", "N", "N", "Al", "Al", "Al", "Al", "N", "N", "N", "N", "Al", "Al", "Al", "Al", "Al", "Al", "Al", "Al", "N", "N", "N", "N", "N", "N", "N", "N", "Al", "Al", "Al", "Al", "Al", "Al", "Al", "Al", "N", "N", "N", "N", "N", "N", "N", "N", "Al", "Al", "Al", "Al", "N", "N", "N", "N", "Al", "Al", "Al", "Al", "N", "N", "N", "N", "Au", "Au", "Au", "Au", "Au", "Au", "Au", "Au", "Au", "Au", "Au", "Au", "Au", "Au", "Au", "Au", "Au", "Au", "Au", "Au", "Au", "Au", "Au", "Au", "Au", "Au", "Au", "Au", "Au", "Au", "Au", "Au", "Au", "Au", "Au", "Au", "Au", "Au", "Au", "Au", "Au", "Au", "Au", "Au", "Au", "Au", "Au", "Au", "Au", "Au", "Au", "Au"], "positions_angstrom": [[-0.736, 9.861, 5.665], [-6.111, 9.861, 5.665], [-0.736, 4.888, 5.665], [-6.111, 4.888, 5.665], [-4.64, 2.401, 5.665], [-10.015, 2.401, 5.665], [-4.64, 7.374, 5.665], [-10.015, 7.374, 5.665], [-0.895, 3.124, 5.5], [-6.269, 3.124, 5.5], [-0.895, 8.097, 5.5], [-6.269, 8.097, 5.5], [-4.481, 0.638, 5.5], [-9.856, 0.638, 5.5], [-4.481, 5.61, 5.5], [-9.856, 5.61, 5.5], [-3.575, 0.017, 6.987], [-8.949, 0.017, 6.987], [-3.575, 4.99, 6.987], [-8.949, 4.99, 6.987], [-3.582, 3.092, 7.018], [-8.956, 3.092, 7.018], [-3.582, 8.065, 7.018], [-8.956, 8.065, 7.018], [-1.8, 2.504, 6.987], [-7.175, 2.504, 6.987], [-1.8, 7.476, 6.987], [-7.175, 7.476, 6.987], [-1.794, 0.606, 7.019], [-7.168, 0.606, 7.019], [-1.794, 5.578, 7.019], [-7.168, 5.578, 7.019], [-0.896, 0.004, 8.59], [-6.27, 0.004, 8.59], [-0.896, 4.976, 8.59], [-6.27, 4.976, 8.59], [-0.896, 3.078, 8.59], [-6.27, 3.078, 8.59], [-0.896, 8.051, 8.59], [-6.27, 8.051, 8.59], [-4.479, 2.49, 8.59], [-9.853, 2.49, 8.59], [-4.479, 7.462, 8.59], [-9.853, 7.462, 8.59], [-4.479, 0.592, 8.59], [-9.853, 0.592, 8.59], [-4.479, 5.565, 8.59], [-9.853, 5.565, 8.59], [-3.572, 0.004, 10.126], [-8.972, -0.004, 10.149], [-3.564, 4.982, 10.125], [-8.97, 4.978, 10.151], [-1.782, 2.491, 10.144], [-7.184, 2.49, 10.134], [-1.778, 7.465, 10.141], [-7.179, 7.459, 10.121], [-3.573, 3.084, 10.125], [-8.971, 3.08, 10.144], [-3.571, 8.054, 10.129], [-8.97, 8.041, 10.153], [-1.781, 0.591, 10.15], [-7.183, 0.593, 10.128], [-1.772, 5.569, 10.133], [-7.18, 5.564, 10.121], [-0.89, 0.014, 11.74], [-6.276, 0.004, 11.672], [-0.89, 4.983, 11.726], [-6.266, 4.968, 11.658], [-4.499, 2.497, 11.661], [-9.856, 2.482, 11.716], [-4.487, 7.46, 11.673], [-9.852, 7.454, 11.75], [-0.885, 3.096, 11.71], [-6.271, 3.086, 11.684], [-0.878, 8.07, 11.715], [-6.249, 8.069, 11.661], [-4.515, 0.617, 11.655], [-9.857, 0.598, 11.719], [-4.506, 5.58, 11.648], [-9.838, 5.557, 11.753], [-3.581, 9.972, 13.134], [-8.922, 9.95, 13.242], [-3.608, 4.959, 13.168], [-8.888, 4.919, 13.264], [-3.631, 3.11, 13.174], [-8.874, 3.057, 13.193], [-3.564, 8.15, 13.132], [-8.891, 8.12, 13.19], [-1.872, 2.533, 13.199], [-7.119, 2.453, 13.232], [-1.874, 7.42, 13.146], [-7.198, 7.456, 13.117], [-1.886, 0.695, 13.157], [-7.158, 0.606, 13.196], [-1.906, 5.608, 13.12], [-7.16, 5.621, 13.15], [-9.765, 15.344, 15.576], [-10.538, 9.323, 15.434], [-12.043, 7.036, 15.584], [-11.668, 13.305, 15.446], [-12.999, 10.72, 15.411], [-14.791, 7.967, 15.294], [-16.372, 5.695, 14.8], [-13.954, 14.815, 15.761], [-15.579, 12.31, 14.98], [-16.93, 9.789, 15.012], [-8.161, 7.701, 15.513], [-18.044, 13.631, 15.613], [-9.418, 11.784, 15.09], [-7.612, 5.874, 17.553], [-8.488, 9.817, 17.458], [-10.103, 7.438, 17.653], [-9.252, 13.469, 17.622], [-10.942, 11.26, 17.525], [-12.623, 8.95, 17.59], [-14.393, 6.738, 17.682], [-11.817, 15.039, 17.679], [-13.521, 12.646, 17.56], [-15.066, 10.338, 17.234], [-16.837, 8.221, 17.373], [-15.978, 14.268, 17.577], [-17.372, 11.824, 17.485], [-9.719, 15.452, 19.672], [-10.546, 9.332, 19.672], [-12.2, 7.037, 19.672], [-11.373, 13.157, 19.672], [-13.026, 10.862, 19.672], [-14.68, 8.567, 19.672], [-16.334, 6.272, 19.672], [-13.853, 14.687, 19.672], [-15.507, 12.392, 19.672], [-17.161, 10.097, 19.672], [-8.066, 7.802, 19.672], [-17.988, 13.922, 19.672], [-8.892, 11.627, 19.672], [-7.652, 5.889, 21.722], [-8.479, 9.714, 21.722], [-10.132, 7.419, 21.722], [-9.306, 13.539, 21.722], [-10.959, 11.244, 21.722], [-12.613, 8.949, 21.722], [-14.267, 6.654, 21.722], [-11.786, 15.069, 21.722], [-13.44, 12.774, 21.722], [-15.094, 10.479, 21.722], [-16.747, 8.184, 21.722], [-15.92, 14.304, 21.722], [-17.574, 12.009, 21.722]]}, "run_times": ["search of a film's placings with PET-MAD (148 atoms): 88 s on 16 vCPUs (AMD EPYC).", "r²SCAN+rVV10 relaxation of a slab, 5 runs (52 to 148 atoms): 110 to 1,633 s each on 16 vCPUs (Intel Xeon).", "r²SCAN+rVV10 levels of a slab (148 atoms): 182 s on 16 vCPUs (Intel Xeon)."]}